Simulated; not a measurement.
{"formula": "YZr2In", "space_group": "P4/mmm", "property": "optical response and colour of a metal", "method": {"name": "r²SCAN", "program": "dft", "known_error": "In our tests on 21 metals, its reflectance near 633 nm missed the measured one by 4 percentage points in the median, but by 19 to 28 in copper, TiN and AuAl₂, and in an earlier test by 38 in VN."}, "notes": ["The spectrum is that of independent particles, without local fields or spin–orbit coupling. The free electrons' damping isn't calculated, but taken as 0.1 eV. The transitions between bands are smeared by 0.1 eV, and their lifetimes, which would smooth peaks and dips, are left out.", "A reflectance is a flat surface's at normal incidence, and the colour is that of its mirror reflection in daylight. They and ε are means over polarisations. The film is free-standing and has that mean ε, and the sunlight is AM1.5G. The sphere is far smaller than the wavelength, and a value for a range is a mean over photon energy.", "These are the figures of the magnetic order that is given, and can change much with that order. The plasma energy and colour can be far off if the moments are false.", "The lowest plasmon is taken as the first energy at which ε₁ rises through zero with an ε₂ under 2, or under 5 if that zero is sharp. The strongest peak of energy loss can lie far higher. Over 8 eV ε₁ often grazes zero, so the plasmon can be many eV wide, and another zero could have counted. Its energy hasn't been tested against measurement."], "caution": "The crystal's structure or ground state is in some doubt; see the notes after the results.", "structure": {"cell": {"a": 4.571, "c": 4.634}, "sites": [["Y", "1a", 0, 0, 0], ["Zr", "2e", 0, 0.5, 0.5], ["In", "1c", 0.5, 0.5, 0]], "relaxed_in": "r²SCAN", "starting_structure": "a calculated one from the Open Quantum Materials Database"}, "values": {"unscreened_plasma_energy_of_free_electrons_eV": 2.87, "least_unscreened_plasma_energy_over_polarisations_eV": 2.76, "polarisation_of_plasmon_and_onset": "along c", "lowest_plasmon_eV": 14.33, "interband_onset_eV": null, "reflectance_percent": {"450 nm": 52, "550 nm": 60, "633 nm": 65, "650 nm": 65}, "permittivity_at_633_nm": {"ε1": -9.4, "ε2": 24}, "interband_ε2": {"0.5 eV": 60, "0.75 eV": 48, "1 eV": 39, "1.25 eV": 36, "1.5 eV": 35, "2 eV": 22, "3 eV": 9.6, "5 eV": 7.7}, "plasmonic_quality_−ε1/ε2_at_633_nm": 0.4, "colour_CIELAB": {"L*": 82, "a*": 1, "b*": 8, "C*": 8}, "sunlight_absorbed_by_an_opaque_piece_percent": 39, "daylight_through_a_10_nm_film_percent": 24, "width_of_hyperbolic_range_eV": 0.0, "absorption_of_a_small_sphere_in_water_um2_per_um3": {"400 to 700 nm": 19, "700 to 1350 nm": 4.0}, "mean_interband_ε2_from_800_to_2500_nm": 42}, "ground_state": {"method": "r²SCAN", "program": "dft", "energy_above_hull_meV_per_atom": 127, "magnetic_order": "antiferromagnetic"}, "notes_on_the_results": {"notes": ["The free electrons' plasma energy is 2.87 eV (2.8 across c and 3.1 along c). The plasmon is given for light polarised along c, where the crystal conducts best. That polarisation's ε₁ first rises through zero at 0.78 eV, but with an ε₂ of 35 that is too damped to count as a plasmon. The lowest zero that is sharp, or has little loss, is the plasmon at 14.33 eV.", "Up to 8 eV, the mean ε₂ of the transitions between bands has a local peak of 9.6 at 6.6 eV. For light polarised along c, the ε₂ of the transitions between bands is already over 1 at 0.3 eV, the lowest energy that is looked at, so no onset is given. A clear window, in which it stays under 1 just above the plasmon, is looked for only where the plasmon lies under 5 eV.", "The absorption of a small sphere of it in water has no strong, clear peak between 0.5 and 5 eV, but rises to 62 μm² per μm³ by 5 eV. The sphere's plasmon needs ε₁ near −3.5 and a small ε₂.", "From 5.76 eV to 6.36 eV, ε₁ is negative for one polarisation and positive for another, and that is the widest of several such stretches. But to count as hyperbolic it has to be larger in size than ε₂ in both, and no such range is 0.05 eV wide. Within that stretch it comes nearest at 6.07 eV, where ε is 3.1 + 6.2i across c and −2.9 + 5.8i along c.", "The remaining notes are on the crystal's structure and ground state.", "DFT often gives a metal weak moments that the real one lacks, so this one's may not be real."]}, "run_times": {"this_property": ["r²SCAN single point with independent-particle optics (8 atoms, 1,152 k-points, 134 bands, k·p interpolation between the k-points, spin-polarised): 2.0 min on 16 vCPUs (Intel Xeon)."]}}